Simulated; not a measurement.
{"reaction": "BCl2(OSiH3) → BCl2 + OSiH3", "what": "Loss of OSiH3 from dichloro(siloxy)borane as a radical, in the gas", "ligands": {"OSiH3": "siloxo"}, "about": "Each species is calculated as one uncharged molecule in vacuum, in its lowest form found, whatever its form in a real solid, liquid or vapour. Molecules are chosen to fill series, and some have never been made.", "series": ["Loss of OSiH3 from MCl2(OSiH3) as a radical, in the gas", "Loss of X from BCl2X as a radical, in the gas"], "method": {"program": "The DFT code, in Gaussian basis sets, with all electrons and scalar relativity (X2C).", "structures": "Shapes, conformers and spins were searched with the learned potential OrbMol-v2. The lowest few of each spin were then relaxed in PBE0-D3(BJ), which also gave the harmonic vibrations. That used x2c-TZVPPall on C and H, and the energies' basis on other atoms.", "energies": "Single points on those structures, each with a search for lower electronic states, in x2c-TZVPPall (quadruple zeta from K on) with added diffuse functions, and with no counterpoise correction. Open shells are unrestricted, and so is a singlet where that lowers it. Each species has the spin that is lowest in ωB97M-V, which is the main method. ωB97M(2) is a double hybrid.", "CCSD(T)": "On restricted Hartree–Fock orbitals, in x2c-TZVPPall, plus MP2's change on going to x2c-QZVPPall with added diffuse functions. Hf to Hg instead have cc-pwCVTZ-PP and cc-pwCVQZ-PP, with core potentials. The valence is correlated, with any shells just under it, and the rest is frozen. It isn't extrapolated to a complete basis.", "thermal_terms": "An ideal gas at 1 bar, of rigid rotors with PBE0-D3(BJ)'s unscaled harmonic vibrations. The entropy of modes under about 100 cm⁻¹ is damped by Grimme's formula. Only one conformer counts, so entropies and free energies of floppy molecules are rough. All the methods share these terms, and the spin–orbit shift.", "charges_and_bond_orders": "Intrinsic charges and spin populations come from the DFT code's own form of intrinsic atomic orbitals, and bond orders are Wiberg–Mayer indices in similar orbitals.", "spin_orbit_coupling": "Only degenerate radicals' first-order lowering is counted, from their PBE0 orbitals, or for a free atom from the DFT code's built-in PBE atom."}, "check_against_measurements": "This reaction counts as unchecked, as the check had too few cases like it. On 36 measured main-group bond enthalpies (nearly all to H, halogens or alkyls, and none of them to Ga or In), ωB97M-V is off by a mean of 10 kJ/mol (3.1%), and passes the marks that were set beforehand.", "check_of_the_search": "Of 139 random reactions that were searched again, with 2.5 times the effort and other random starts, 0 of 263 species and 2 of 32 saddles came out over 4 kJ/mol lower. The largest fall in a barrier was 41 kJ/mol (13%). The reaction enthalpies moved by a mean of 0.1 kJ/mol (0.04%). That leaves out 1 whose repeat hadn't ended.", "products_less_reactants": {"enthalpy_at_298_K_kJ_per_mol": {"ωB97M-V": 626.6, "PBE0-D3(BJ)": 600.6, "r²SCAN-D4": 586.5, "ωB97M(2)": 627.0, "CCSD(T)": 624.5}, "agreement": "The 5 values agree on its sign. They span 41 kJ/mol, or 6% of ωB97M-V's.", "its_parts_kJ_per_mol": {"ωB97M-V electronic energy": 641.6, "spin–orbit shift": -0.7, "PBE0-D3(BJ) zero-point energy": -17.4, "heating to 298 K": 3.1}, "PBE0-D3(BJ)_entropy_at_298_K_J_per_mol_K": 170, "ωB97M-V_Gibbs_energy_at_1_bar_kJ_per_mol": {"298 K": 576, "500 K": 540, "700 K": 504}, "D3(BJ)_dispersion's_part_of_PBE0's_value_kJ_per_mol": 7.9}, "the_broken_bond_in_PBE0-D3(BJ)": {"ligand": "OSiH3", "distances_Å": {"B–O": 1.332}, "bond_order": 1.19, "relaxed_force_constant_N_per_m": 684, "ligand's_intrinsic_charge_e": -0.16, "ligand's_Bader_charge_e": -0.78, "electronic_energy_to_part_the_unrelaxed_fragments_kJ_per_mol": 622, "their_relaxation_afterwards_kJ_per_mol": {"the rest": -6, "the ligand": -2}}, "ceilings_on_the_rate": {"method": "A rough ceiling, as no path was searched: the equilibrium constant, times the rate at which the two products would rejoin if every collision of hard spheres 5 Å across did so, and at most kT/h. A barrier to rejoining, a change of spin or the need to line up makes the real rate lower, perhaps by powers of ten. It's the forward rate alone, in the high-pressure limit, so a small molecule at a reactor's pressure can be far slower, and a surface far faster. The rates aren't checked against measurements, and an error of 10 kJ/mol changes one 8-fold at 300 °C. The methods share their entropies, whose error can be tenfold too, and isn't in the spread.", "200 °C": {"log10_of_the_rate_per_s": {"ωB97M-V": -50.3, "PBE0-D3(BJ)": -47.4, "r²SCAN-D4": -45.8, "ωB97M(2)": -50.3, "CCSD(T)": -50.0}, "spread_across_methods_in_powers_of_ten": 4.5, "in_ωB97M-V": {"set_by": "the products' parting", "ΔH_kJ_per_mol": 626, "log10_of_the_prefactor_of_exp(−ΔH/RT)_per_s": 18.8}}, "300 °C": {"log10_of_the_rate_per_s": {"ωB97M-V": -38.2, "PBE0-D3(BJ)": -35.8, "r²SCAN-D4": -34.5, "ωB97M(2)": -38.2, "CCSD(T)": -38.0}, "spread_across_methods_in_powers_of_ten": 3.7, "in_ωB97M-V": {"set_by": "the products' parting", "ΔH_kJ_per_mol": 625, "log10_of_the_prefactor_of_exp(−ΔH/RT)_per_s": 18.8}}, "400 °C": {"log10_of_the_rate_per_s": {"ωB97M-V": -29.7, "PBE0-D3(BJ)": -27.7, "r²SCAN-D4": -26.6, "ωB97M(2)": -29.7, "CCSD(T)": -29.5}, "spread_across_methods_in_powers_of_ten": 3.1, "in_ωB97M-V": {"set_by": "the products' parting", "ΔH_kJ_per_mol": 624, "log10_of_the_prefactor_of_exp(−ΔH/RT)_per_s": 18.7}}}, "species": [{"species": "BCl2(OSiH3)", "name": "dichloro(siloxy)borane", "formula": "H3BCl2OSi", "spin": "singlet", "starts_relaxed": {"by the learned potential": 24, "by DFT, until clearly higher": 3}, "in_PBE0-D3(BJ)": {"bonds_to_the_centre": [{"ligand": "Cl", "count": 1, "distances_Å": {"B–Cl": 1.751}, "bond_order": 1.16, "relaxed_force_constant_N_per_m": 348, "ligand's_intrinsic_charge_e": -0.09}, {"ligand": "Cl", "count": 1, "distances_Å": {"B–Cl": 1.765}, "bond_order": 1.13, "relaxed_force_constant_N_per_m": 321, "ligand's_intrinsic_charge_e": -0.11}, {"ligand": "OSiH3", "count": 1, "distances_Å": {"B–O": 1.332}, "bond_order": 1.19, "relaxed_force_constant_N_per_m": 684, "ligand's_intrinsic_charge_e": -0.16}], "angles_degrees": {"Cl–B–Cl": [119], "Cl–B–O": [120, 121]}, "centre's_charge_e": {"intrinsic": 0.36, "Bader": 2.2}, "dipole_moment_D": 1.76, "highest_filled_level_eV": -9.01, "orbital_gap_eV": 8.33, "zero_point_energy_kJ_per_mol": 96.7, "entropy_at_298_K_J_per_mol_K": 351, "strongest_harmonic_infrared_bands_[cm⁻¹,km/mol]": [[955, 333], [964, 516], [1401, 731], [2254, 99], [2267, 102]], "atoms_Å": "B 0.000 0.000 0.000; Cl -1.328 -1.084 -0.355; Cl -0.339 1.720 0.200; Si 2.704 0.253 0.435; O 1.238 -0.477 0.113; H 2.649 0.896 1.767; H 3.703 -0.836 0.419; H 2.997 1.252 -0.616"}}, {"species": "BCl2", "name": "boron dichloride", "formula": "BCl2", "spin": "doublet", "⟨S²⟩_in_ωB97M-V": 0.752, "starts_relaxed": {"by the learned potential": 8, "by DFT, until clearly higher": 3}, "in_PBE0-D3(BJ)": {"bonds_to_the_centre": [{"ligand": "Cl", "count": 2, "distances_Å": {"B–Cl": 1.719}, "bond_order": 1.35, "relaxed_force_constant_N_per_m": 373, "ligand's_intrinsic_charge_e": -0.01}], "angles_degrees": {"Cl–B–Cl": [125]}, "centre's_charge_e": {"intrinsic": 0.02, "Bader": 1.42}, "centre's_intrinsic_spin_population": 0.88, "dipole_moment_D": 0.28, "highest_filled_level_eV": -6.45, "orbital_gap_eV": 4.4, "zero_point_energy_kJ_per_mol": 11.9, "entropy_at_298_K_J_per_mol_K": 270, "strongest_harmonic_infrared_bands_[cm⁻¹,km/mol]": [[282, 1], [703, 19], [1008, 388]], "atoms_Å": "B 0.000 0.000 0.000; Cl -1.614 -0.338 0.486; Cl 0.955 -0.980 -1.041"}}, {"species": "OSiH3", "name": "siloxyl radical", "formula": "H3OSi", "smiles": "[O][SiH3]", "spin": "doublet", "⟨S²⟩_in_ωB97M-V": 0.754}], "run_times": ["search over shapes, conformers and spins, with the learned potential OrbMol-v2, 3 runs (3 to 8 atoms): 9 to 31 s each on 4 vCPUs (AMD EPYC, Intel Xeon).", "PBE0-D3(BJ) relaxations and vibrations, in the DFT code, 3 runs (3 to 8 atoms): 57 to 245 s each on 4 vCPUs (AMD EPYC, Intel Xeon).", "single points in four functionals, with PBE0's charges and bond orders, in the DFT code, 3 runs (3 to 8 atoms): 13 to 56 s each on 4 vCPUs (AMD EPYC).", "CCSD(T) in a triple-zeta basis, and MP2 in a quadruple-zeta one, in the DFT code (8 atoms): 34 s on 8 vCPUs (AMD EPYC).", "CCSD(T) in a triple-zeta basis, and MP2 in a quadruple-zeta one, in the DFT code, 2 runs (3 to 5 atoms): 8 to 19 s each on 4 vCPUs (AMD EPYC).", "PBE0-D3(BJ) single points of the two unrelaxed fragments, in the DFT code (5 atoms): 8 s on 4 vCPUs (AMD EPYC)."]}